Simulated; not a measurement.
{"formula": "YVO4", "space_group": "I4_1/amd", "property": "relaxed structure and ground state", "method": {"name": "PBE+D3", "program": "dft", "in_general": "The crystal is relaxed with density functional theory in a plane-wave PAW code, using PBE+D3, with spin. That is PBE, a GGA functional, with the D3(BJ) correction for dispersion forces. DFT starts from a learned potential's guess (PET-MAD or PET-OMat) where that lies near the starting structure, and from the starting structure too where the guess goes far. A few collinear magnetic orders are tried wherever a moment survives, and the relaxation keeps the starting symmetry unless such an order lowers it. All this is at 0 K, for perfectly ordered crystals, without zero-point energy, spin–orbit coupling or a Hubbard U."}, "structure": {"origin_choice": 2, "cell": {"a": 7.136, "c": 6.29}, "sites": [["Y", "4a", 0, 0.75, 0.125], ["V", "4b", 0, 0.25, 0.375], ["O", "16h", 0, 0.0651, 0.2011]], "relaxed_in": "PBE+D3", "starting_structure": "a measured one from the Crystallography Open Database", "before_relaxation": {"space_group": "I4_1/amd", "origin_choice": 2, "cell": {"a": 7.118, "c": 6.289}, "sites": [["Y", "4a", 0, 0.75, 0.125], ["V", "4b", 0, 0.25, 0.375], ["O", "16h", 0, 0.0658, 0.2008]]}}, "values": {"volume_Å3_per_atom": 13.35, "density_g_per_cm3": 4.23, "formation_energy_eV_per_atom": -3.059, "band_gap_eV": 2.92, "least_direct_gap_eV": 2.92, "magnetic_order": "none"}, "measured": ["Measured at an unlisted temperature: a = 7.118 Å and c = 6.289 Å (Chakoumakos et al., Journal of Solid State Chemistry, 1994; COD 9009764). The relaxed volume is 0.5% larger. In the measured cell, the relaxed fractional coordinates put every atom within 0.01 Å of its measured place."], "notes_on_the_results": {"notes": ["Relaxed YVO₄: space group I4_1/amd, 12 atoms in the primitive cell, 13.35 Å³ per atom, 4.23 g/cm³", "Neighbours: Y has 8 O (4 at 2.30 and 4 at 2.44 Å) [distorted YO₈ triangular dodecahedron]. V has 4 O at 1.71 Å [VO₄ tetrahedron, angles 101 to 114°]. O has 1 V at 1.71 Å and 2 Y at 2.30 and 2.44 Å. The shortest Y–V distance is 3.14 Å, Y–Y 3.90 Å and V–V 3.90 Å.", "Formation energy: −3.059 eV per atom, from hcp Y (space group P6_3/mmc), bcc V (space group Im-3m) and O₂ molecules.", "Magnetism: no moments survive from a start with parallel spins.", "Band gap (PBE+D3): 2.92 eV, direct, at Γ."]}, "run_times": {"this_calculation": ["PBE+D3 single point, 2 runs (12 atoms): 3 s (256 k-points) and 6 s (4×4×4 k-mesh, spin-polarised) on 4 vCPUs.", "PBE+D3 relaxation (12 atoms, 4×4×4 k-mesh, 7 steps): 21 s on 4 vCPUs (AMD EPYC).", "PBE+D3 single point with band energies, 3 runs (12 atoms, 4×4×4 k-mesh): from 2 s (bands at 10 k-points) to 7 s (bands at 60 k-points) on 4 vCPUs, summing to 13 s.", "s-dftd3, D3 dispersion energies at several volumes (12 atoms): 1 s on 4 vCPUs (Intel Xeon).", "Together these used 2.9 vCPU-minutes."]}}